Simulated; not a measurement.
{"material": "amorphous Al₀.₅B₀.₅O₀.₃₃N₀.₇₈ on GaN", "family": "amorphous insulators on GaN and silicon carbide", "design": {"channel": "GaN", "host": "Al", "guest": "B", "share": 0.5, "nitrogen": 0.7}, "what": "one cell of amorphous Al₀.₅B₀.₅O₀.₃₃N₀.₇₈", "formula": "Al33B33N52O21", "method": "Quenched from the melt with the learned potential PET-MAD, which also gave the vibrations, and relaxed with its cell in r²SCAN (our DFT code). The gap with vibrations is from one snapshot, so its difference from the gap at rest is noisy. A gap is at Γ. It passes over one filled level for every 20 anions, and up to as many empty ones that are spread over fewer than ten atoms. The optical permittivity is from r²SCAN in VASP.", "check_against_measurements": {"summary": "Barriers for holes were compared with 18 photoemission values from three groups, mostly of simple oxides on GaN. A change of insulator within one group's values was 0.63 eV off, against 1.03 eV for predicting no change, but among the metal oxides alone it was hardly better than predicting no change. Barriers for electrons failed the same check (1.6 eV off, no better than no change), and oxynitrides, the interface's own dipole and the other properties are unchecked.", "properties": {"barrier for holes": {"bar": "missed, with an error in a change of 0.63 eV, where 0.5 was allowed and predicting no change gives 1.03", "least_change_taken_as_resolved": "0.65 eV"}}, "failed": {"barrier for electrons": "an error in a change of 1.63 eV, against a bar of 0.50 and 1.60 for predicting no change"}}, "known_limit": "Against 12 measured cases on GaN and SiC, ten of this method's conduction edges were within about 0.8 eV, as often high as low. MgO's was about 3 eV too low, and that of an oxide of Al and Ti 1.5 eV too high. So a change in the barrier for electrons between insulators was no better than predicting none.", "caveats": ["By our own rule, a cell is partly crystallised if its cations' strongest Bragg peak is over half a perfect crystal's. Glassy ones have 0.15 to 0.4 of it, and some lie between.", "The hybrid's gaps of these glasses can miss those of real films by about 2 eV either way. Silica's is 9.9 eV against a measured 8.9 (Afanas'ev and Stesmans, 2000), and MgO's barriers on GaN are 2.3 eV for holes and 0.1 for electrons, against a measured 1.2 and 2.8 (Supardan and colleagues, 2019)."], "quench_ps": 13.8, "partly_crystallised": false, "density_g_cm3": 2.24, "optical_permittivity_zz": 3.057, "gap_ev": {"r2scan": 3.75, "hse06": 4.629, "dielectric_dependent_pbe0": 6.008, "dielectric_dependent_pbe0_with_vibrations": 5.621}, "cations": {"Al": {"anions_around": 4.091, "median_bond_angstrom": 1.859}, "B": {"anions_around": 2.758, "median_bond_angstrom": 1.435}}, "largest_force_left_ev_angstrom": 0.032, "structure_from_learned_potential": {"lattice_angstrom": [[11.981, 0.0, 0.0], [0.0, 11.981, 0.0], [0.0, 0.0, 11.981]], "sites_fractional": [["O", 0.834, 0.8881, 0.6362], ["O", 0.009, 0.1306, 0.8958], ["N", 0.1678, 0.5368, 0.7097], ["Al", 0.5647, 0.6996, 0.8863], ["N", 0.0853, 0.0055, 0.197], ["B", 0.1222, 0.3935, 0.1789], ["Al", 0.7522, 0.801, 0.5526], ["N", 0.051, 0.8989, 0.3844], ["O", 0.3749, 0.5357, 0.6641], ["Al", 0.358, 0.9923, 0.6231], ["N", 0.6843, 0.0053, 0.3252], ["O", 0.3187, 0.4974, 0.2115], ["O", 0.6595, 0.7709, 0.8047], ["Al", 0.1727, 0.8109, 0.3892], ["N", 0.3037, 0.3636, 0.683], ["N", 0.6722, 0.6169, 0.3451], ["Al", 0.9258, 0.9954, 0.8883], ["B", 0.2723, 0.8341, 0.5684], ["Al", 0.3509, 0.2577, 0.5649], ["B", 0.4812, 0.4882, 0.9194], ["N", 0.7587, 0.8046, 0.3893], ["N", 0.2816, 0.2301, 0.4261], ["Al", 0.0449, 0.5035, 0.7976], ["Al", 0.5894, 0.4409, 0.7607], ["O", 0.989, 0.927, 0.7634], ["N", 0.201, 0.6826, 0.3019], ["N", 0.4634, 0.5484, 0.324], ["N", 0.6305, 0.7303, 0.0233], ["Al", 0.1301, 0.5552, 0.357], ["Al", 0.7358, 0.4779, 0.3699], ["B", 0.9196, 0.6518, 0.65], ["B", 0.6943, 0.7153, 0.109], ["Al", 0.9025, 0.7839, 0.1158], ["N", 0.6781, 0.3283, 0.7984], ["Al", 0.9607, 0.2677, 0.8839], ["Al", 0.6086, 0.8889, 0.3916], ["N", 0.4093, 0.9516, 0.1332], ["O", 0.2549, 0.3876, 0.9352], ["N", 0.8, 0.6573, 0.6102], ["B", 0.6822, 0.1101, 0.2967], ["O", 0.505, 0.1349, 0.139], ["N", 0.9062, 0.0373, 0.4327], ["Al", 0.9484, 0.184, 0.4294], ["N", 0.2981, 0.1276, 0.1642], ["N", 0.4748, 0.3801, 0.859], ["Al", 0.3192, 0.8398, 0.8267], ["Al", 0.9297, 0.4051, 0.2917], ["B", 0.1433, 0.3522, 0.9723], ["N", 0.501, 0.992, 0.6867], ["N", 0.9171, 0.9132, 0.2095], ["B", 0.2119, 0.2149, 0.1163], ["N", 0.4236, 0.5305, 0.0089], ["N", 0.4839, 0.3678, 0.578], ["N", 0.7759, 0.9902, 0.8954], ["B", 0.4337, 0.8532, 0.2059], ["Al", 0.2844, 0.483, 0.0542], ["N", 0.2241, 0.6284, 0.047], ["N", 0.3618, 0.1687, 0.8612], ["O", 0.599, 0.9416, 0.9593], ["B", 0.4111, 0.076, 0.1424], ["N", 0.6849, 0.218, 0.2661], ["B", 0.7872, 0.309, 0.8251], ["B", 0.7211, 0.5781, 0.6177], ["B", 0.4171, 0.4506, 0.2603], ["B", 0.5881, 0.4211, 0.5423], ["Al", 0.1112, 0.8253, 0.7356], ["B", 0.0218, 0.0096, 0.4305], ["O", 0.2041, 0.8582, 0.0981], ["N", 0.9905, 0.5916, 0.9079], ["N", 0.4704, 0.8693, 0.325], ["B", 0.7861, 0.2822, 0.2748], ["B", 0.7406, 0.7177, 0.3092], ["B", 0.5635, 0.9286, 0.6222], ["Al", 0.2397, 0.9785, 0.1855], ["B", 0.9244, 0.8562, 0.6898], ["O", 0.5626, 0.5541, 0.8573], ["B", 0.5658, 0.588, 0.3335], ["B", 0.666, 0.0255, 0.9127], ["N", 0.8819, 0.2828, 0.7533], ["O", 0.0655, 0.3688, 0.8722], ["O", 0.643, 0.4002, 0.4472], ["Al", 0.7254, 0.8362, 0.917], ["N", 0.3753, 0.9713, 0.8851], ["N", 0.7731, 0.7201, 0.192], ["N", 0.9443, 0.2977, 0.5432], ["N", 0.0649, 0.4585, 0.2639], ["O", 0.1733, 0.8108, 0.8701], ["Al", 0.0767, 0.5805, 0.0349], ["N", 0.1125, 0.432, 0.0653], ["N", 0.4459, 0.3381, 0.2491], ["B", 0.4043, 0.4252, 0.6412], ["N", 0.8291, 0.3054, 0.9468], ["Al", 0.9648, 0.452, 0.5235], ["Al", 0.3736, 0.6758, 0.0273], ["N", 0.094, 0.1107, 0.445], ["Al", 0.58, 0.2718, 0.9031], ["Al", 0.828, 0.942, 0.3405], ["O", 0.3306, 0.1304, 0.6232], ["N", 0.4238, 0.7625, 0.9111], ["Al", 0.4723, 0.0696, 0.8139], ["N", 0.192, 0.0436, 0.9318], ["O", 0.5994, 0.1208, 0.8798], ["N", 0.8557, 0.7568, 0.9648], ["N", 0.9936, 0.9364, 0.0121], ["Al", 0.3386, 0.3141, 0.8353], ["B", 0.1186, 0.1333, 0.9467], ["N", 0.9821, 0.7494, 0.6805], ["Al", 0.1721, 0.7258, 0.1517], ["N", 0.2585, 0.8709, 0.6846], ["N", 0.635, 0.3053, 0.0481], ["N", 0.6383, 0.5034, 0.6241], ["N", 0.3533, 0.8967, 0.5046], ["Al", 0.1385, 0.9075, 0.9758], ["O", 0.2719, 0.9091, 0.3209], ["N", 0.1943, 0.2989, 0.1977], ["O", 0.7758, 0.4023, 0.2464], ["Al", 0.4596, 0.8992, 0.9908], ["B", 0.909, 0.2849, 0.6463], ["B", 0.2715, 0.4853, 0.6902], ["N", 0.1493, 0.2288, 0.0101], ["Al", 0.3504, 0.6407, 0.2623], ["O", 0.0252, 0.6949, 0.1257], ["O", 0.8765, 0.4863, 0.4114], ["B", 0.0252, 0.9364, 0.2731], ["N", 0.9716, 0.5385, 0.6567], ["B", 0.3724, 0.8948, 0.3867], ["B", 0.3041, 0.0693, 0.8971], ["B", 0.0964, 0.5454, 0.6143], ["B", 0.1901, 0.1645, 0.4379], ["B", 0.9178, 0.6752, 0.9255], ["B", 0.9948, 0.9703, 0.1249], ["Al", 0.5611, 0.2641, 0.1791], ["N", 0.4036, 0.7443, 0.1659], ["N", 0.1022, 0.5221, 0.4991], ["N", 0.6156, 0.8693, 0.5446], ["O", 0.1985, 0.7617, 0.5232], ["B", 0.7391, 0.3085, 0.0138], ["N", 0.8958, 0.259, 0.3092], ["Al", 0.3166, 0.2538, 0.2765]]}, "structure_after_r2scan": {"lattice_angstrom": [[11.998, -0.081, 0.109], [-0.081, 11.923, 0.019], [0.109, 0.019, 11.98]], "sites_fractional": [["O", 0.8389, 0.8879, 0.6351], ["O", 0.0074, 0.1264, 0.9035], ["N", 0.1658, 0.5334, 0.7093], ["Al", 0.5645, 0.7013, 0.8825], ["N", 0.0883, 0.0072, 0.199], ["B", 0.1226, 0.3932, 0.179], ["Al", 0.7549, 0.8021, 0.5517], ["N", 0.0508, 0.9002, 0.3865], ["O", 0.3723, 0.5365, 0.6604], ["Al", 0.3642, 0.9901, 0.6249], ["N", 0.6821, 0.0066, 0.324], ["O", 0.3174, 0.499, 0.2128], ["O", 0.6596, 0.775, 0.8001], ["Al", 0.1721, 0.8133, 0.391], ["N", 0.3024, 0.3623, 0.6838], ["N", 0.6718, 0.6191, 0.3392], ["Al", 0.9264, 0.9907, 0.8937], ["B", 0.2733, 0.8354, 0.5692], ["Al", 0.3524, 0.258, 0.5641], ["B", 0.4796, 0.4879, 0.9172], ["N", 0.7591, 0.8056, 0.3874], ["N", 0.2815, 0.2318, 0.4271], ["Al", 0.042, 0.499, 0.798], ["Al", 0.5917, 0.4423, 0.76], ["O", 0.9898, 0.9239, 0.7673], ["N", 0.2011, 0.6848, 0.3029], ["N", 0.4615, 0.5503, 0.3257], ["N", 0.6337, 0.7287, 0.0174], ["Al", 0.1325, 0.5543, 0.3584], ["Al", 0.736, 0.481, 0.365], ["B", 0.9202, 0.6503, 0.6507], ["B", 0.6965, 0.7165, 0.1031], ["Al", 0.9068, 0.7925, 0.1058], ["N", 0.6807, 0.3318, 0.7978], ["Al", 0.9594, 0.2627, 0.8847], ["Al", 0.6084, 0.888, 0.3936], ["N", 0.4092, 0.9525, 0.1346], ["O", 0.2536, 0.3877, 0.9349], ["N", 0.802, 0.6575, 0.6082], ["B", 0.6804, 0.1114, 0.293], ["O", 0.5076, 0.1361, 0.142], ["N", 0.904, 0.038, 0.4324], ["Al", 0.9457, 0.1857, 0.4292], ["N", 0.2996, 0.129, 0.1639], ["N", 0.4747, 0.3797, 0.8558], ["Al", 0.3195, 0.8374, 0.8279], ["Al", 0.9298, 0.4074, 0.2911], ["B", 0.1414, 0.3503, 0.9734], ["N", 0.5034, 0.9864, 0.6929], ["N", 0.9175, 0.9157, 0.2136], ["B", 0.2132, 0.215, 0.1166], ["N", 0.4222, 0.5277, 0.0086], ["N", 0.4824, 0.3678, 0.5759], ["N", 0.7766, 0.9911, 0.8995], ["B", 0.4351, 0.853, 0.2055], ["Al", 0.2818, 0.4812, 0.0551], ["N", 0.2233, 0.6266, 0.048], ["N", 0.362, 0.1676, 0.8641], ["O", 0.5965, 0.9411, 0.9594], ["B", 0.4129, 0.0773, 0.1433], ["N", 0.6858, 0.2201, 0.2618], ["B", 0.7878, 0.3079, 0.8247], ["B", 0.7207, 0.5792, 0.6149], ["B", 0.4158, 0.4534, 0.2593], ["B", 0.5861, 0.4223, 0.5384], ["Al", 0.1117, 0.8231, 0.7383], ["B", 0.0187, 0.0107, 0.4329], ["O", 0.2044, 0.8574, 0.1001], ["N", 0.9894, 0.5879, 0.9086], ["N", 0.4716, 0.867, 0.3248], ["B", 0.7876, 0.2836, 0.2724], ["B", 0.7409, 0.7222, 0.3034], ["B", 0.5667, 0.9238, 0.6279], ["Al", 0.2425, 0.9781, 0.1863], ["B", 0.9264, 0.8547, 0.6909], ["O", 0.5612, 0.556, 0.8537], ["B", 0.5647, 0.5904, 0.3318], ["B", 0.666, 0.0256, 0.9149], ["N", 0.883, 0.2749, 0.7543], ["O", 0.0651, 0.3643, 0.8719], ["O", 0.6409, 0.4029, 0.4421], ["Al", 0.7254, 0.8355, 0.9147], ["N", 0.3724, 0.9696, 0.8895], ["N", 0.7735, 0.7273, 0.1857], ["N", 0.9393, 0.2989, 0.5418], ["N", 0.0673, 0.4581, 0.2655], ["O", 0.1726, 0.8073, 0.8721], ["Al", 0.0752, 0.5796, 0.0347], ["N", 0.1087, 0.4299, 0.0655], ["N", 0.4458, 0.3411, 0.2473], ["B", 0.4035, 0.4255, 0.6404], ["N", 0.8284, 0.3049, 0.946], ["Al", 0.961, 0.4537, 0.5228], ["Al", 0.3736, 0.6732, 0.0272], ["N", 0.0905, 0.1145, 0.4491], ["Al", 0.5798, 0.2732, 0.902], ["Al", 0.8256, 0.945, 0.3393], ["O", 0.3424, 0.1296, 0.6237], ["N", 0.4241, 0.7612, 0.9107], ["Al", 0.4726, 0.0674, 0.8182], ["N", 0.1895, 0.0417, 0.9353], ["O", 0.6006, 0.1216, 0.8808], ["N", 0.8573, 0.758, 0.9556], ["N", 0.9914, 0.9273, 0.0187], ["Al", 0.3375, 0.3126, 0.8357], ["B", 0.1174, 0.1313, 0.9513], ["N", 0.9832, 0.7477, 0.6818], ["Al", 0.1705, 0.724, 0.1525], ["N", 0.2603, 0.8703, 0.6864], ["N", 0.6323, 0.3123, 0.0451], ["N", 0.6367, 0.504, 0.6209], ["N", 0.3569, 0.8974, 0.5054], ["Al", 0.1382, 0.9033, 0.9784], ["O", 0.2738, 0.9115, 0.3235], ["N", 0.1961, 0.3002, 0.1973], ["O", 0.7805, 0.405, 0.2426], ["Al", 0.4574, 0.8974, 0.9923], ["B", 0.9071, 0.2812, 0.646], ["B", 0.2694, 0.4836, 0.6888], ["N", 0.1491, 0.2273, 0.0126], ["Al", 0.3511, 0.6429, 0.2638], ["O", 0.024, 0.6964, 0.123], ["O", 0.8753, 0.4889, 0.4104], ["B", 0.0253, 0.9395, 0.2763], ["N", 0.969, 0.5361, 0.6583], ["B", 0.3741, 0.8951, 0.3869], ["B", 0.3026, 0.0679, 0.9007], ["B", 0.095, 0.5428, 0.6152], ["B", 0.1879, 0.1677, 0.4399], ["B", 0.9178, 0.6733, 0.9215], ["B", 0.9975, 0.9693, 0.1301], ["Al", 0.5618, 0.2677, 0.1781], ["N", 0.4062, 0.7442, 0.1637], ["N", 0.1018, 0.5205, 0.4998], ["N", 0.6168, 0.8665, 0.5463], ["O", 0.1969, 0.7648, 0.525], ["B", 0.7377, 0.3134, 0.0128], ["N", 0.8954, 0.2595, 0.3078], ["Al", 0.3167, 0.2549, 0.2756]]}, "run_times": ["r²SCAN and HSE06 on the channel's crystal in our DFT code (4 atoms): 11 s on 16 vCPUs (Intel Xeon).", "melt, quench and vibrations of the glass with PET-MAD, 6 runs (139 atoms): 1,760 to 4,435 s each on 4 vCPUs (AMD EPYC, Intel Xeon).", "r²SCAN relaxation of the glass in our DFT code, 6 runs (139 atoms): 171 to 433 s each on 16 vCPUs (AMD EPYC, Intel Xeon).", "levels of the glass in our DFT code, once with HSE06 and twice with dielectric-dependent PBE0, 6 runs (139 atoms): 123 to 656 s each on 16 vCPUs (AMD EPYC, Intel Xeon).", "melt and quench of the insulator on the channel with PET-MAD, 10 runs (331 atoms): 2,403 to 5,247 s each on 16 vCPUs (AMD EPYC).", "r²SCAN relaxation of the stack in our DFT code, 10 runs (421 atoms): 452 to 1,083 s each on 16 vCPUs (AMD EPYC, Intel Xeon)."]}